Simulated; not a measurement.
{"molecule": "SiCl(OH)2", "what": "The cross section and rate for the ionisation of chlorodihydroxosilicon by electrons, with its polarisability, in the gas", "formula": "H2ClO2Si", "ligands": {"OH": "hydroxo"}, "about": "Each species is calculated as one molecule in vacuum, in its lowest form found. Molecules are chosen to fill series, and some have never been made.", "series": ["The ions of MCl(OH)2, in the gas", "The ions of Si(OH)2X, in the gas", "The ions of SiClX2, in the gas", "The ions of SiClₙ(OH)2, in the gas", "The ions of SiCl₃₋ₙ(OH)ₙ, in the gas", "The ions of SiCl(OH)ₙ, in the gas"], "method": {"structure": "The lowest form found of the neutral, a doublet, from starts that the learned potential OrbMol-v2 proposed. It was relaxed in ωB97X-D3(BJ), in PySCF.", "cross_section": "The binary-encounter-Bethe (BEB) model of Kim and Rudd (Phys. Rev. A 50, 3954), a formula with no fitted constant, on the binding and kinetic energies of Hartree–Fock orbitals from PySCF 2.15.1. Those are in def2-TZVP. The level with the largest share (95%) of the orbital that ωB97X-D3(BJ)'s ion lacks is moved to ωB97M-V's vertical ionisation energy, as is any that lies above that, and the others keep Hartree–Fock's energies, which are often too deep. The rates depend strongly on those levels, so they're rougher than the peak. It's the total over all the ions that a collision gives, but leaves out excitation followed by autoionisation. Orbitals of like energies are listed together. Atoms beyond Ne have that basis uncontracted, and SBKJC core potentials, after Huo and Kim (Chem. Phys. Lett. 319, 576). Ionisation from those cores is left out.", "on_G₀W₀'s_levels": "The same sum, on ωB97X-D3(BJ)'s orbitals in that basis, with their binding energies from PySCF's G₀W₀ (density-fitted, by analytic continuation), and with no level moved. Each estimates a band of the photoelectron spectrum, without spin–orbit coupling, though beyond about 20 eV a real band often breaks up into satellites. Levels that DFT puts deeper than 40 eV only keep DFT's energies, and are marked so. A level's make-up is Löwdin's, in the free atoms' orbitals. Each spin has levels of its own, which only roughly stand for the ion's multiplets.", "dipole_and_polarisability": "ωB97M-V without its VV10 term, in PySCF, with all electrons in x2c-TZVPPall and diffuse functions. The polarisability is the electronic part alone, from the dipole in small static fields."}, "checks_against_measurements": ["On 13 measured peak cross sections of main-group molecules (etchants, CO2 and halides of Si, Ga, Ge and Sn), BEB on Hartree–Fock's levels is off by a mean of 1.54 Å² (20.6%), and it misses the limits that were set beforehand (20% in values, 50% in their differences, and 85% of those with the right sign). Its mean signed error is -9.8%, and its largest is 3.71 Å². Its differences between related molecules are 38% off, and 10 of the 11 that are clearly not zero have the right sign. On those 13, BEB on G₀W₀'s levels is off by 22.7%, and misses the limits too. On 7 more (alcohols, oxides of nitrogen and C2H2), which are too few to judge, the two are off by 12.5% and 20.6%, or 16.1% and 19.5% with a rough value for SiMe4.", "The rates, and the cross sections away from the peak, aren't checked.", "On 240 measured photoelectron bands up to 20 eV, of 50 small closed-shell molecules with no metal (matched in order), G₀W₀ is off by a mean of 0.24 eV (1.6%) and at most 1.0 eV, which passes the limit of 3% that was set beforehand. On 58 measured first bands of closed shells, many with heavy atoms, G₀W₀ is off by a mean of 0.15 eV (1.3%) and at most 0.5 eV, which passes the limit of 3% that was set beforehand. Radicals' aren't checked.", "On 16 measured polarisabilities (of hydrides, halides, three metallocenes and OsO4), ωB97M-V is off by a mean of 0.31 Å³ (3.6%), which passes the limit of 6% that was set beforehand, as do its trends. It had no case like this one, so this counts as unchecked."], "vertical_ionisation_energy_eV": {"ωB97M-V": 8.48, "PBE0-D3(BJ)": 8.67, "r²SCAN-D4": 8.63, "B2GP-PLYP-D3(BJ)": 8.59, "CCSD(T)": 8.59}, "Hartree–Fock_orbitals_[binding_eV,kinetic_eV,electrons]": [[9.7, 27.2, 1, "moved to the ionisation energy"], [12.8, 27.3, 4], [14.2, 39.5, 1], [14.3, 58.0, 1], [14.8, 42.3, 1], [14.8, 57.8, 1], [15.4, 50.2, 1], [15.8, 54.6, 1], [16.1, 51.2, 2], [17.1, 40.2, 1], [17.8, 37.9, 1], [18.8, 54.6, 2], [21.4, 42.8, 2], [29.8, 14.6, 2], [36.9, 71.5, 3], [37.6, 69.2, 1], [560.0, 794.4, 4]], "BEB_cross_section_Å²": {"10 eV": 0.168, "12 eV": 0.382, "15 eV": 1.03, "20 eV": 2.84, "30 eV": 5.72, "50 eV": 8.28, "70 eV": 8.97, "100 eV": 8.9, "200 eV": 7.25, "500 eV": 4.34, "1000 eV": 2.65}, "its_peak": {"eV": 80, "Å²": 9.03}, "BEB_rate_coefficient_for_Maxwellian_electrons_m³_per_s": {"kT = 2 eV": {"value": 2.3e-16, "with_the_methods'_highest_and_lowest_ionisation_energies": [2.1e-16, 2.3e-16]}, "kT = 3 eV": {"value": 1.7e-15, "with_the_methods'_highest_and_lowest_ionisation_energies": [1.6e-15, 1.7e-15]}, "kT = 5 eV": {"value": 1.1e-14, "with_the_methods'_highest_and_lowest_ionisation_energies": [1e-14, 1.1e-14]}, "kT = 10 eV": {"value": 5.7e-14, "with_the_methods'_highest_and_lowest_ionisation_energies": [5.7e-14, 5.7e-14]}}, "on_G₀W₀'s_levels": {"G₀W₀_levels_[binding_eV,kinetic_eV,electrons,make-up]": [[8.9, 29.7, 1, "30% Si 3p, 29% Si 3s"], [12.1, 30.0, 1, "82% Cl 3p"], [12.1, 33.7, 3, "75% Cl 3p, 23% O 2p"], [12.9, 55.6, 1, "86% O 2p"], [13.2, 44.0, 1, "52% O 2p, 42% Cl 3p"], [13.2, 55.6, 1, "85% O 2p"], [13.5, 44.9, 1, "55% O 2p, 38% Cl 3p"], [14.0, 46.5, 1, "72% O 2p"], [14.4, 53.7, 2, "75% O 2p"], [14.5, 43.6, 1, "64% O 2p"], [15.9, 35.0, 1, "36% O 2p, 35% Cl 3p"], [16.3, 33.8, 1, "33% O 2p, 32% Cl 3p"], [17.6, 56.5, 2, "76% O 2p"], [20.0, 42.7, 2, "67% O 2p"], [25.4, 14.9, 2, "83% Cl 3s"], [31.9, 72.0, 3, "73% O 2s"], [32.5, 68.9, 1, "70% O 2s"], [523.5, 793.8, 4, "100% O 1s", "DFT's"]], "BEB_cross_section_Å²": {"10 eV": 0.106, "12 eV": 0.294, "15 eV": 1.25, "20 eV": 3.4, "30 eV": 6.58, "50 eV": 9.36, "70 eV": 10.1, "100 eV": 9.91, "200 eV": 8.01, "500 eV": 4.77, "1000 eV": 2.91}, "its_peak": {"eV": 78, "Å²": 10.1}, "BEB_rate_coefficient_for_Maxwellian_electrons_m³_per_s": {"kT = 2 eV": 2.2e-16, "kT = 3 eV": 1.8e-15, "kT = 5 eV": 1.2e-14, "kT = 10 eV": 6.6e-14}, "agreement": "Its first level, at 8.86 eV, is 4% above ωB97M-V's vertical ionisation energy. Its peak is 12% above that on Hartree–Fock's levels, and its rate at kT = 3 eV is 9% above theirs."}, "in_ωB97M-V": {"dipole_moment_D": 1.13, "mean_polarisability_Å³": 7.72}, "atoms_in_ωB97X-D3(BJ)_Å": "Si 0.000 0.000 0.000; Cl 1.250 1.640 -0.242; O 0.110 -0.591 1.522; H -0.045 0.021 2.245; O 0.493 -1.243 -0.942; H 0.617 -1.067 -1.877", "run_times": ["ωB97X-D3(BJ) relaxations of a neutral species, with its vibrations, and its single points in four functionals and with spin–orbit coupling, and its ions at that structure, its Hartree–Fock orbitals and its dipole in small fields, in PySCF (6 atoms): 229 s on 4 vCPUs (AMD EPYC).", "ωB97X-D3(BJ) single points of a neutral and its cation, with the neutral's Hartree–Fock orbitals and G0W0 levels, in PySCF (6 atoms): 47 s on 4 vCPUs (Intel Xeon)."]}